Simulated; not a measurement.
{"formula": "HfZr5In6", "space_group": "Immm", "property": "plasma frequency and Fermi velocity", "method": {"name": "r²SCAN", "program": "The DFT code and BoltzTraP2 26.3.1", "known_error": "In our tests on 28 metals, its plasma frequencies missed the measured ones by 13% in the median and were mostly too high, most of all in the magnets Fe and FeSn, at 1.7 and 2.6 times the measured."}, "notes": ["BoltzTraP2 interpolated the bands from 6581 irreducible k-points. The sums over the Fermi surface are at 300 K, without spin–orbit coupling. The plasma frequency is Drude's, unscreened. All electrons are taken to have one mean free path λ, which isn't calculated. Correlations that make electrons heavier are left out."], "structure": {"cell": {"a": 4.438, "b": 8.862, "c": 13.323}, "sites": [["Hf", "2a", 0, 0, 0], ["Zr", "2d", 0.5, 0, 0.5], ["Zr", "4i", 0, 0, 0.3331], ["Zr", "4j", 0.5, 0, 0.1651], ["In", "4h", 0, 0.25, 0.5], ["In", "8l", 0, 0.25, 0.1664]], "relaxed_in": "r²SCAN", "starting_structure": "a calculated one from the Alexandria database"}, "values": {"plasma_frequency_eV": 4.64, "rms_fermi_velocity_1e5_m_per_s": 5.7, "resistivity_times_mean_free_path_1e-16_ohm_m2": 13.5, "lowest_plasma_frequency_eV": 3.97, "highest_plasma_frequency_eV": 5.06, "resistivity_times_mean_free_path_along_best_axis_1e-16_ohm_m2": 11.5, "resistivity_times_mean_free_path_along_worst_axis_1e-16_ohm_m2": 17.5}, "ground_state": {"method": "r²SCAN", "program": "dft", "energy_above_hull_meV_per_atom": 0, "magnetic_order": "none"}, "notes_on_the_results": {"notes": ["The plasma frequency is 5.06 eV along a, 4.84 along c and 3.97 along b, with a root mean square of 4.64. On their own k-mesh, these sums have 0.56 states per eV and atom at the Fermi level.", "The resistivity times λ is 11.5 × 10⁻¹⁶ Ω m² along a, 12.9 along c and 17.5 along b, with a harmonic mean of 13.5."]}, "run_times": {"this_property": ["r²SCAN single point with band energies, 15 runs (12 atoms, 189 k-points): from 10 s (bands at 60 k-points) to 72 s (bands at 1,645 k-points) on 16 vCPUs (AMD EPYC), summing to 11 min.", "BoltzTraP2, band interpolation and Boltzmann transport, 5 runs (12 atoms, 8 bands): from 4 s (60 irreducible k-points) to 31 s (2,349 irreducible k-points) on 4 vCPUs (Intel Xeon), summing to 52 s.", "BoltzTraP2, band interpolation and Boltzmann transport (12 atoms, 8 bands, 6,581 irreducible k-points): 2.4 min on 32 vCPUs (AMD EPYC).", "Together these used 4.2 vCPU-hours."]}}